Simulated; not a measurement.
{"formula": "Ca3ZnO4", "space_group": "Cmmm", "property": "refractive index and optical absorption", "method": {"name": "r²SCAN by independent particles, moved to HSE06's gap, without excitons, local fields, phonons or spin–orbit coupling", "program": "dft", "known_error": "In our tests on 54 crystals with direct gaps over 1.2 eV, it missed the refractive index measured below the gap by 3% on average, while Abbe numbers were about a quarter too high, and absorption near the edge was often only half the measured."}, "notes": ["The remaining notes are on the crystal's structure and ground state.", "The gap in r²SCAN is typically 20 to 30% too narrow, by our tests."], "structure": {"cell": {"a": 6.558, "b": 9.385, "c": 3.303}, "sites": [["Ca", "2a", 0, 0, 0], ["Ca", "4f", 0.25, 0.25, 0.5], ["Zn", "2b", 0.5, 0, 0], ["O", "4h", 0.2649, 0, 0.5], ["O", "4i", 0, 0.2513, 0]], "relaxed_in": "r²SCAN", "starting_structure": "a calculated one from the Alexandria database"}, "values": {"refractive_index_at_long_wavelengths": 1.9, "electronic_permittivity": 3.61, "refractive_index_at_589_nm": 1.94, "refractive_index_at_589_nm_by_polarisation": {"along a": 1.93, "along b": 1.93, "along c": 1.94}, "birefringence_at_long_wavelengths": 0.015, "birefringence_at_589_nm": 0.016, "abbe_number": 37, "onset_of_direct_absorption_at_1_per_μm_eV": 4.74, "onset_above_band_gap_eV": 0.07, "onset_of_direct_absorption_at_10_per_μm_eV": 5.58, "direct_absorption_at_589_nm_per_μm": 0, "efficiency_of_an_ideal_solar_cell_0.5_μm_thick_by_direct_absorption_percent": 0.0}, "ground_state": {"method": "r²SCAN", "program": "dft", "energy_above_hull_meV_per_atom": 87, "magnetic_order": "none"}, "notes_on_the_results": {"notes": ["Every transition is moved up by 0.99 eV, which makes the least direct gap 4.68 eV, as in HSE06. That is also its band gap, to within 0.02 eV.", "The transition across r²SCAN's least direct gap, at Γ, is allowed: its Kane energy 2|p|²/m is 1.45 eV, as a mean over polarisations (4.3 along a, 0.00 along b and 0.00 along c). Another strong transition lies only 0.07 eV higher, and isn't counted.", "The polarisations' onsets lie close together: their spread, from where one reaches 1 per μm to where all do, is 0.07 eV.", "Up to 12 eV, the mean ε₂, smoothed, has peaks of 3.7 at 7.4 eV, 4.4 at 9.6 eV, 4.4 at 10.8 eV and 4.6 at 11.7 eV.", "The onsets share the error of HSE06's gap. In our tests on crystals other than halides to which it gave 4 to 6 eV, HSE06 missed 14 measured band gaps by 0.4 eV on average, nearly always too narrow, and 28 edges of absorption by as much, either way."]}, "run_times": {"this_property": ["HSE06 single point with band energies (8 atoms, 54 k-points, bands at 6 k-points): 12 s on 16 vCPUs (AMD EPYC).", "r²SCAN single point with independent-particle optics, 2 runs (8 atoms, 144 k-points): 5 s (1 k-point for the optics, 29 empty bands) and 81 s (39 empty bands) on 4 vCPUs (AMD EPYC).", "Together these used 8.9 vCPU-minutes."]}}